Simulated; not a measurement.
{"formula": "La2Pd4GaAs3", "space_group": "P-4m2", "property": "optical response and colour of a metal", "method": {"name": "r²SCAN", "program": "dft", "known_error": "In our tests on 21 metals, its reflectance near 633 nm missed the measured one by 4 percentage points in the median, but by 19 to 28 in copper, TiN and AuAl₂, and in an earlier test by 38 in VN."}, "notes": ["The spectrum is that of independent particles, without local fields or spin–orbit coupling. The free electrons' damping isn't calculated, but taken as 0.1 eV. The transitions between bands are smeared by 0.1 eV, and their lifetimes, which would smooth peaks and dips, are left out.", "A reflectance is a flat surface's at normal incidence, and the colour is that of its mirror reflection in daylight. They and ε are means over polarisations. The film is free-standing and has that mean ε, and the sunlight is AM1.5G. The sphere is far smaller than the wavelength, and a value for a range is a mean over photon energy. The dip is the lowest clear local minimum from 390 to 750 nm, and its place is only rough.", "r²SCAN misplaces the f levels of La, so the transitions from or to them are unreliable.", "The lowest plasmon is taken as the first energy at which ε₁ rises through zero with an ε₂ under 2, or under 5 if that zero is sharp. The strongest peak of energy loss can lie far higher. Over 8 eV ε₁ often grazes zero, so the plasmon can be many eV wide, and another zero could have counted. Its energy hasn't been tested against measurement."], "structure": {"cell": {"a": 4.355, "c": 10.289}, "sites": [["La", "2g", 0, 0.5, 0.2447], ["Pd", "1a", 0, 0, 0], ["Pd", "1b", 0.5, 0.5, 0], ["Pd", "2g", 0, 0.5, 0.6254], ["Ga", "1c", 0.5, 0.5, 0.5], ["As", "1d", 0, 0, 0.5], ["As", "2g", 0, 0.5, 0.8658]], "relaxed_in": "r²SCAN", "starting_structure": "a calculated one from the Alexandria database"}, "values": {"unscreened_plasma_energy_of_free_electrons_eV": 4.07, "least_unscreened_plasma_energy_over_polarisations_eV": 3.36, "polarisation_of_plasmon_and_onset": "across c", "lowest_plasmon_eV": 13.16, "interband_onset_eV": null, "reflectance_percent": {"450 nm": 41, "550 nm": 45, "633 nm": 44, "650 nm": 47}, "permittivity_at_633_nm": {"ε1": 0.1, "ε2": 12}, "dip_in_reflectance": {"wavelength_nm": 600, "reflectance_percent": 41}, "interband_ε2": {"0.5 eV": 55, "0.75 eV": 35, "1 eV": 24, "1.25 eV": 15, "1.5 eV": 14, "2 eV": 11, "3 eV": 9.8, "5 eV": 7.5}, "colour_CIELAB": {"L*": 72, "a*": -3, "b*": 3, "C*": 4}, "sunlight_absorbed_by_an_opaque_piece_percent": 47, "daylight_through_a_10_nm_film_percent": 34, "width_of_hyperbolic_range_eV": 0.0, "absorption_of_a_small_sphere_in_water_um2_per_um3": {"400 to 700 nm": 20, "700 to 1350 nm": 8.2}, "mean_interband_ε2_from_800_to_2500_nm": 26}, "ground_state": {"method": "r²SCAN", "program": "dft", "energy_above_hull_meV_per_atom": 59, "magnetic_order": "none"}, "notes_on_the_results": {"notes": ["The free electrons' plasma energy is 4.07 eV (4.4 across c and 3.4 along c). The plasmon is given for light polarised across c, where the crystal conducts best. That polarisation's ε₁ first rises through zero at 1.52 eV, but with an ε₂ of 15 that is too damped to count as a plasmon. The lowest zero that is sharp, or has little loss, is the plasmon at 13.16 eV.", "For light polarised across c, the ε₂ of the transitions between bands is already over 1 at 0.3 eV, the lowest energy that is looked at, so no onset is given. A clear window, in which it stays under 1 just above the plasmon, is looked for only where the plasmon lies under 5 eV.", "At 633 nm, by axis, ε is 0.33 + 12i across c and −0.36 + 12i along c.", "The absorption of a small sphere of it in water has no strong, clear peak between 0.5 and 5 eV, but rises to 53 μm² per μm³ by 5 eV. The sphere's plasmon needs ε₁ near −3.5 and a small ε₂.", "From 5.41 eV to 6.40 eV, ε₁ is negative for one polarisation and positive for another, and that is the widest of several such stretches. But to count as hyperbolic it has to be larger in size than ε₂ in both, and no such range is 0.05 eV wide. Within that stretch it comes nearest at 5.72 eV, where ε is 1.2 + 7.7i across c and −1.1 + 7.3i along c."]}, "run_times": {"this_property": ["r²SCAN single point with independent-particle optics (10 atoms, 294 k-points, 147-point k-mesh for the optics, 179 bands, k·p interpolation between the k-points): 2.0 min on 4 vCPUs (AMD EPYC)."]}}